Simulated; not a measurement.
{"formula": "PdSeO3", "space_group": "P2_1/m", "property": "electronic permittivity and Born charges", "method": {"name": "HSE06 perturbation theory, with the ions held, on the structure from r²SCAN+rVV10", "program": "dft", "known_error": "In our tests of HSE06 on 19 crystals without moments, the electronic permittivity was typically 2% from the measured one, and at worst 35% too low."}, "notes": ["The indices and the reflectance, at normal incidence, hold well below the gap and above the vibrations, and the polarisability is by Clausius and Mossotti's relation. A single permittivity is a mean over directions, and the single index and the reflectance follow from the mean electronic permittivity. The principal indices are listed lowest first, and the birefringence is their spread.", "Tensors have x along a and y in the plane of a and b, and a Born tensor is that of the atom at its site's listed position, with a row for each direction of the field. An element's sites are numbered in the structure's order.", "The structure's stability wasn't tested in HSE06.", "The remaining notes are on the crystal's structure and ground state.", "In our tests on compounds of Rh, Ir, Pd, Pt or Au with oxygen or a halogen, the gap in r²SCAN+rVV10 was typically 30 to 50% narrower than HSE06's, which may itself be too wide."], "caution": "Some of these results are doubtful; see the notes after them.", "values": {"electronic_permittivity": 4.03, "refractive_index": 2.01, "principal_refractive_indices": [1.86, 2.042, 2.111], "birefringence": 0.252, "reflectance_below_the_gap": 0.112, "electronic_polarisability_Å3_per_formula_unit": 9.0, "electronic_permittivity_tensor": [[4.15, 0, 0.11], [0, 4.46, 0], [0.11, 0, 3.48]], "born_charges_e": [{"site": "Pd", "mean": 1.67, "tensor": [[1.75, 0.87, 0.77], [0.56, 1.89, -1.36], [0.26, -0.76, 1.36]]}, {"site": "Se", "mean": 2.91, "tensor": [[3.13, 0, -1.17], [0, 3.2, 0], [-0.27, 0, 2.4]]}, {"site": "O1", "mean": -1.5, "tensor": [[-1.62, 0, 1.53], [0, -1.76, 0], [0.62, 0, -1.11]]}, {"site": "O2", "mean": -1.54, "tensor": [[-1.63, -0.63, -0.56], [-0.99, -1.66, -0.54], [-0.31, 0.06, -1.33]]}]}, "structure": {"cell": {"a": 3.87, "b": 6.385, "c": 6.112, "beta": 96.4}, "sites": [["Pd", "2a", 0, 0, 0], ["Se", "2e", 0.4376, 0.25, 0.6696], ["O", "2e", 0.2926, 0.25, 0.9411], ["O", "4f", 0.2966, 0.5395, 0.2901]], "relaxed_in": "r²SCAN+rVV10", "starting_structure": "a measured one from the Crystallography Open Database"}, "ground_state": {"method": "r²SCAN+rVV10", "program": "dft", "energy_above_hull_meV_per_atom": 5, "magnetic_order": "none"}, "notes_on_the_results": {"notes": ["Light that passes straight through the layers has indices of 2.037 and 2.111, which differ by 0.075.", "Where the gap without exact exchange is narrow or closed, as it is here, HSE06's electronic permittivity can be far off."]}, "run_times": {"this_property": ["HSE06 single point (10 atoms, 36 k-points): 13 s on 16 vCPUs (AMD EPYC).", "HSE06 DFPT permittivity and Born charges with their ground state (10 atoms, 36 k-points): 4.2 min on 16 vCPUs (AMD EPYC).", "Together these used 71 vCPU-minutes."]}}